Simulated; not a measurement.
{"material": "amorphous HfAl₂O₅", "defect": "interstitial N", "method": "These results are calculated by density functional theory, in the hybrid HSE06 unless a key names another functional. The film is modelled by 6 periodic cells, with no surface, which were chosen from 8 for a low energy and a wide gap. First the learned potential PET-MAD-S 1.6 quenched them from the melt at about 70 K/ps, with springs to keep hot anions from pairing. r²SCAN then aged each by keeping whichever of over 100 local disturbances lowered it, and r²SCAN+rVV10 relaxed it to zero stress. Plain r²SCAN then relaxed its atoms once more. Each site is a random hollow of a cell. The film only relaxes about the defect, and isn't melted or annealed with it, so an impurity that was there during growth may be bonded otherwise. The search can move the defect by a bond or more, and to another place at each charge. Our plane-wave PAW DFT code relaxed each charge at fixed volume and spin, first in r²SCAN (500 eV) from distorted starts and from the neighbouring charges' structures, and then in HSE06 (450 eV) from the best of those, at the k-point (¼, ¼, ¼), with Γ too for the band edges. Spin–orbit coupling and zero-point motion are left out. Charged cells have Kumagai and Oba's correction, and vertical levels that of Gake et al., both in our own code, with the film's dielectric constants from perturbation theory in r²SCAN, at Γ in one to three of its cells.", "known_error": "In our tests, mostly on vacancies, H and main-group guests in oxides and nitrides, a site's thermodynamic level in HSE06 moved by 0.05 eV in VASP at the same structures (root mean square), by 0.2 in a cell four times as large, and by 0.2 with 60% more starts, which moved a mean of six sites by 0.1. Most hardly moved, and a few by 1 eV or more. Those starts moved HSE06's vertical levels by 0.4 eV, and formation energies in both HSE06 and r²SCAN by 0.2, apart from two sites in Si₃N₄. Where we compared them, HSE06's gaps of such cells lay from about 1.5 eV under measured ones (SiO₂ and AlN) to about 1 over (Nb₂O₅), so whether a level near an edge is in a real film's gap isn't settled.", "check_against_measurements": "In HSE06, eleven vertical levels in amorphous oxides were 0.9 eV from measured absorption, photoemission and detrapping energies (root mean square), which misses our bar of 0.6, though an absorption also has the attraction that these leave out. The error in a change was 1.2 eV, against 2.1 for predicting none. HSE06's thermodynamic levels in two silicate glasses failed against redox potentials in melts: under 80% of pairs were in order, and changes were worse than predicting none. A melt compensates each charge and these cells don't, and the errors follow the defect's charge, by about 1 eV for each unit.", "definitions": "A level is the Fermi level at which two relaxed charges are equal in energy, whatever barrier lies between them. A vertical level keeps the atoms of its first charge, and has no attraction between electron and hole. Each method's edges are its own highest filled and lowest empty levels of the same cell with nothing added. They can be tail states, and they and the film's own traps can lie on the miscoordinated atoms that a fast quench leaves. U is the level at which a charge gains an electron less that at which it loses one. It is given only at sites where every carrier is on or beside the defect, so its mean needn't be the difference of the mean levels. A carrier counts as spread if under about half of it lies in a sphere of 15 atoms' volume. So small a cell can't hold a shallow, hydrogen-like state. A state with no unpaired electron is spin-restricted. Each method has its own state of each charge, which is the lowest that it found, except that one with a spread carrier has to be 0.7 eV lower to count, and one with a carrier trapped elsewhere 0.5 eV. Charges that weren't tried can be lower, as the film itself can trap further carriers. A bond is any contact within 0.45 Å of the covalent radii's sum that no third atom bridges at over 80°. Formation energies have the Fermi level at the method's own valence edge, and exchange atoms with N₂ molecules. They leave out what the glass itself gained, where undoing the defect shows a gain. An atom's spin or share is that in its Voronoi cell.", "charges_tried": ["+1", "0", "−1", "−2", "−3"], "site": "5 of 6", "place_angstrom": [5.19, 4.28, 9.73], "the_host_cells_atoms_by_number_of_bonds_in_r2scan": {"Al": {"4": 15, "5": 12, "6": 1}, "Hf": {"5": 1, "6": 10, "7": 3}, "O": {"2": 6, "3": 56, "4": 8}}, "structure_before_relaxing_made_from_the_r2scan_host": {"lattice_angstrom": [[10.618, 0.159, -0.004], [0.159, 11.308, 0.23], [-0.005, 0.229, 10.898]], "positions_angstrom": {"Al1": [0.99, 9.96, 5.15], "Al2": [2.52, 11.26, 3.13], "Al3": [4.6, 9.72, 4.42], "Al4": [9.24, 10.96, 9.61], "Al5": [4.25, 2.27, 3.97], "Al6": [3.45, 5.4, 7.94], "Al7": [0.37, 10.29, 1.71], "Al8": [7.95, 9.86, 1.03], "Al9": [1.33, 5.86, 6.26], "Al10": [2.02, 4.98, 10.68], "Al11": [8.77, 0.58, 6.3], "Al12": [4.76, 6.37, 10.6], "Al13": [8.96, 1.45, 0.62], "Al14": [5.3, 5.09, 2.77], "Al15": [1.32, 0.73, 10.4], "Al16": [6.18, 1.04, 2.01], "Al17": [0.28, 8.64, 10.12], "Al18": [4.34, 3.21, 1.13], "Al19": [1.11, 1.17, 5.49], "Al20": [1.08, 3.37, 8.15], "Al21": [9.32, 8.65, 3.55], "Al22": [3.36, 9.65, 9.55], "Al23": [10.14, 5.83, 8.77], "Al24": [3.46, 7.29, 4.1], "Al25": [6.49, 0.38, 4.96], "Al26": [2.28, 7.64, 0.85], "Al27": [2.99, 8.5, 6.92], "Al28": [2.62, 1.19, 8.22], "Hf29": [7.99, 7.47, 10.2], "Hf30": [9.93, 8.75, 7.07], "Hf31": [6.82, 5.94, 7.63], "Hf32": [9.13, 1.92, 3.62], "Hf33": [6.51, 9.34, 7.4], "Hf34": [1.32, 2.82, 2.35], "Hf35": [6.52, 7.05, 4.59], "Hf36": [5.72, 0.67, 9.84], "Hf37": [5.57, 2.73, 7.17], "Hf38": [8.48, 2.88, 8.6], "Hf39": [5.12, 9.12, 1.51], "Hf40": [1.18, 5.87, 3.1], "Hf41": [9.1, 4.32, 5.71], "Hf42": [8.8, 5.41, 2.33], "O43": [9.84, 7.03, 2.91], "O44": [-0.4, 8.75, 5.03], "O45": [10.76, 5.18, 5.09], "O46": [4.16, 9.29, 8.01], "O47": [4.97, 4.94, 0.99], "O48": [6.89, 5.74, 3.03], "O49": [3.45, 5.52, 9.72], "O50": [10.42, 11.64, 10.9], "O51": [6.49, 10.65, 1.79], "O52": [8.18, 5.79, 0.59], "O53": [8.33, 10.14, 6.82], "O54": [2.52, 7.51, 2.63], "O55": [5.89, 7.5, 6.52], "O56": [1.64, 2.17, 9.41], "O57": [6.76, 1.24, 6.45], "O58": [10.59, 6.75, 7.27], "O59": [5.05, 4.78, 7.62], "O60": [10.23, 1.65, 1.87], "O61": [4.64, 5.96, 4.13], "O62": [2.31, 4.28, 3.22], "O63": [3.49, 8.68, 5.24], "O64": [6.07, 6.77, 9.51], "O65": [2.81, 6.82, 7.22], "O66": [4.97, 3.37, 2.82], "O67": [10.62, 11.42, 5.97], "O68": [7.7, 8.43, 4.06], "O69": [5.77, 10.23, 5.6], "O70": [8.99, 0.97, 8.14], "O71": [7.84, 5.96, 5.76], "O72": [7.95, 7.96, 8.06], "O73": [8.13, 0.37, 4.42], "O74": [9.1, 2.97, 10.39], "O75": [4.14, 7.57, 0.55], "O76": [10.39, 9.83, 8.73], "O77": [0.83, 8.78, 0.91], "O78": [2.26, -0.05, 4.84], "O79": [2.14, 8.4, 9.92], "O80": [8.38, 5.52, 8.87], "O81": [8.55, 3.84, 3.77], "O82": [9.14, 2.3, 5.74], "O83": [1.06, 10.2, 3.36], "O84": [5.16, 8.28, 3.45], "O85": [6.88, 8.38, 0.8], "O86": [0.81, 4.68, 9.48], "O87": [9.29, 9.92, 2.24], "O88": [1.63, 1.9, 6.98], "O89": [1.64, 6.0, 0.91], "O90": [4.33, 1.43, 8.38], "O91": [7.76, 1.75, 1.97], "O92": [5.18, 1.71, 0.68], "O93": [10.57, 4.48, 2.12], "O94": [4.48, 10.43, 10.74], "O95": [1.75, 0.12, 1.15], "O96": [4.0, 10.35, 2.89], "O97": [7.82, 0.41, 10.65], "O98": [10.08, 7.26, 9.83], "O99": [0.55, 2.11, 4.11], "O100": [2.31, 11.07, 9.36], "O101": [10.04, 3.94, 7.63], "O102": [2.12, 4.47, 7.22], "O103": [8.93, 9.39, 10.57], "O104": [7.35, 3.9, 7.08], "O105": [2.63, 3.32, 0.68], "O106": [5.53, 1.03, 3.66], "O107": [4.38, 2.61, 5.63], "O108": [2.01, 6.57, 4.81], "O109": [2.95, 1.66, 2.95], "O110": [6.58, 10.49, 9.0], "O111": [6.56, 2.34, 9.05], "O112": [1.36, 9.09, 6.71], "N113": [5.19, 4.28, 9.73]}}, "gap_in_hse06_ev": 5.74, "gap_in_r2scan_ev": 4.64, "levels": [{"charges": "+1/0", "above_valence_edge_in_hse06_ev": 1.88, "below_conduction_edge_in_hse06_ev": 3.86, "above_valence_edge_in_r2scan_ev": 0.92}, {"charges": "0/−1", "above_valence_edge_in_hse06_ev": 2.19, "below_conduction_edge_in_hse06_ev": 3.55, "above_valence_edge_in_r2scan_ev": 1.36}, {"charges": "−1/−2", "above_valence_edge_in_hse06_ev": 3.78, "below_conduction_edge_in_hse06_ev": 1.96, "above_valence_edge_in_r2scan_ev": 2.69}, {"charges": "−2/−3", "above_valence_edge_in_hse06_ev": 2.98, "below_conduction_edge_in_hse06_ev": 2.76, "above_valence_edge_in_r2scan_ev": 2.21}, {"charges": "−1/−3", "above_valence_edge_in_hse06_ev": 3.38, "below_conduction_edge_in_hse06_ev": 2.36, "above_valence_edge_in_r2scan_ev": 2.45}], "vertical_levels": [{"from_charge": "+1", "to_charge": "0", "above_valence_edge_in_hse06_ev": 3.73, "below_conduction_edge_in_hse06_ev": 2.01}, {"from_charge": "0", "to_charge": "+1", "above_valence_edge_in_hse06_ev": -0.22, "below_conduction_edge_in_hse06_ev": 5.96, "notes_on_hse06": ["Here it lies within the valence band."]}, {"from_charge": "0", "to_charge": "−1", "above_valence_edge_in_hse06_ev": 3.97, "below_conduction_edge_in_hse06_ev": 1.77}, {"from_charge": "−1", "to_charge": "0", "above_valence_edge_in_hse06_ev": 0.61, "below_conduction_edge_in_hse06_ev": 5.13}, {"from_charge": "−2", "to_charge": "−1", "above_valence_edge_in_hse06_ev": 0.49, "below_conduction_edge_in_hse06_ev": 5.25}, {"from_charge": "−2", "to_charge": "−3", "above_valence_edge_in_hse06_ev": 4.81, "below_conduction_edge_in_hse06_ev": 0.93}, {"from_charge": "−3", "to_charge": "−2", "above_valence_edge_in_hse06_ev": 1.26, "below_conduction_edge_in_hse06_ev": 4.48}], "u_by_charge_in_hse06_ev": {"0": 0.31, "−1": 1.59, "−2": -0.8}, "states_in_hse06": [{"charge": "+1", "unpaired_electrons": 0, "carriers": "on or beside the defect", "lowest_of_the_charges_tried_at_fermi_levels": "below 1.88 eV", "formation_energy_in_hse06_ev": 2.24, "formation_energy_in_r2scan_ev": 3.02, "correction_included_in_hse06_ev": 0.14, "bonds_of_the_added_N": "O at 1.22, Al at 2.08 Å", "new_bonds_between_anions": ["O92–N113 at 1.22 Å"], "other_minima": [{"uncorrected_energy_over_this_in_hse06_ev": 0.13, "unpaired_electrons": 0}], "unpaired_electrons_tried_in_either_method": [0, 2], "starts": {"HSE06": 2, "r²SCAN": 23}, "largest_force_ev_per_angstrom": 0.018, "relaxed_positions_of_atoms_that_moved_over_0.15_angstrom": {"Al10": [1.9, 5.03, 10.6], "Al11": [8.77, 0.64, 6.51], "Al16": [6.58, 0.71, 2.58], "Al18": [3.76, 3.57, 1.63], "Al25": [6.4, 0.31, 5.13], "Hf34": [1.17, 2.62, 2.18], "Hf38": [8.47, 3.05, 8.73], "O47": [4.73, 5.08, 1.18], "O51": [6.59, 10.48, 2.02], "O60": [10.14, 1.44, 1.91], "O62": [2.49, 4.22, 2.87], "O73": [7.75, 0.4, 4.02], "O77": [0.89, 8.91, 0.89], "O82": [9.0, 2.23, 5.67], "O92": [5.4, 1.31, 0.92], "O95": [1.72, 0.38, 1.15], "O101": [10.03, 3.78, 7.53], "O105": [2.33, 3.33, 0.57], "O106": [5.34, 0.86, 3.83], "O108": [2.08, 6.43, 4.75], "N113": [4.65, 2.36, 11.31]}}, {"charge": "0", "unpaired_electrons": 1, "carriers": "on or beside the defect", "lowest_of_the_charges_tried_at_fermi_levels": "above 1.88 eV and below 2.19 eV", "formation_energy_in_hse06_ev": 4.11, "formation_energy_in_r2scan_ev": 3.94, "bonds_of_the_added_N": "O at 1.33, Al at 1.89, Hf at 2.33, Hf at 2.35 Å", "new_bonds_between_anions": ["O64–N113 at 1.33 Å"], "atoms_with_most_spin": [{"atom": "N113", "spin": 0.45}, {"atom": "O64", "spin": 0.44, "from_the_added_atom_angstrom": 1.3, "bonds": "N at 1.33, Hf at 2.29 Å"}], "other_minima": [{"uncorrected_energy_over_this_in_hse06_ev": 0.06, "unpaired_electrons": 1}], "unpaired_electrons_tried_in_either_method": [1, 3], "starts": {"HSE06": 2, "r²SCAN": 26}, "largest_force_ev_per_angstrom": 0.031, "relaxed_positions_of_atoms_that_moved_over_0.15_angstrom": {"Al12": [4.62, 6.32, 10.73], "O46": [4.06, 9.47, 7.89], "O64": [5.64, 8.12, 9.24], "N113": [5.95, 6.86, 9.49]}}, {"charge": "−1", "unpaired_electrons": 0, "carriers": "on or beside the defect", "lowest_of_the_charges_tried_at_fermi_levels": "above 2.19 eV and below 3.38 eV", "formation_energy_in_hse06_ev": 6.3, "formation_energy_in_r2scan_ev": 5.3, "correction_included_in_hse06_ev": 0.05, "bonds_of_the_added_N": "O at 1.46, Al at 1.85, Hf at 2.18, Hf at 2.23 Å", "new_bonds_between_anions": ["O64–N113 at 1.46 Å"], "other_minima": [{"uncorrected_energy_over_this_in_hse06_ev": 0.99, "unpaired_electrons": 2}], "unpaired_electrons_tried_in_either_method": [0, 2], "starts": {"HSE06": 2, "r²SCAN": 32}, "largest_force_ev_per_angstrom": 0.027, "relaxed_positions_of_atoms_that_moved_over_0.15_angstrom": {"O46": [4.08, 9.4, 7.94], "O64": [6.04, 8.26, 9.37], "O72": [8.08, 7.87, 7.95], "O85": [6.95, 8.37, 0.98], "O110": [6.63, 10.71, 8.9], "N113": [6.03, 6.8, 9.44]}}, {"charge": "−2", "unpaired_electrons": 1, "carriers": "on or beside the defect", "formation_energy_in_hse06_ev": 10.08, "formation_energy_in_r2scan_ev": 7.99, "correction_included_in_hse06_ev": 0.4, "bonds_of_the_added_N": "Al at 1.93, Al at 1.98, Hf at 2.27 Å", "atoms_with_most_spin": [{"atom": "N113", "spin": 0.76}, {"atom": "O90", "spin": 0.17, "from_the_added_atom_angstrom": 2.3, "bonds": "Al at 1.82, Hf at 2.07, Hf at 2.23 Å"}], "other_minima": [{"uncorrected_energy_over_this_in_hse06_ev": 0.19, "unpaired_electrons": 1}], "unpaired_electrons_tried_in_either_method": [1], "starts": {"HSE06": 2, "r²SCAN": 23}, "largest_force_ev_per_angstrom": 0.014, "relaxed_positions_of_atoms_that_moved_over_0.15_angstrom": {"Al7": [0.2, 10.46, 1.77], "Al13": [8.75, 1.48, 0.69], "Al14": [5.34, 4.85, 2.55], "Al16": [5.96, 1.42, 2.05], "Al18": [4.23, 3.18, -0.03], "Al28": [2.83, 1.5, 8.4], "Hf34": [1.5, 2.73, 2.27], "Hf35": [6.49, 6.91, 4.48], "Hf36": [5.78, 0.54, 9.87], "Hf37": [5.51, 2.77, 7.37], "O47": [5.0, 4.75, 0.75], "O48": [6.92, 5.62, 2.89], "O50": [10.53, 11.49, 10.84], "O51": [6.4, 10.81, 1.65], "O56": [1.35, 2.21, 9.41], "O59": [5.09, 4.94, 7.5], "O60": [9.97, 1.11, 1.92], "O61": [4.66, 5.89, 3.85], "O62": [2.41, 4.22, 3.12], "O66": [5.29, 3.15, 2.83], "O68": [7.73, 8.24, 3.98], "O77": [0.84, 8.9, 0.99], "O90": [4.56, 0.95, 8.25], "O91": [7.64, 1.93, 2.0], "O92": [5.09, 1.71, 0.51], "O93": [10.62, 4.31, 2.1], "O95": [1.75, 0.56, 1.23], "O99": [0.56, 1.97, 4.02], "O100": [2.45, 11.27, 9.44], "O105": [2.55, 3.39, 0.55], "O106": [5.45, 0.9, 3.7], "O108": [2.13, 6.42, 4.81], "O109": [3.0, 1.67, 3.15], "O110": [6.73, 10.29, 9.1], "N113": [3.95, 3.02, 9.0]}}, {"charge": "−3", "unpaired_electrons": 0, "lowest_of_the_charges_tried_at_fermi_levels": "above 3.38 eV", "formation_energy_in_hse06_ev": 13.06, "formation_energy_in_r2scan_ev": 10.21, "correction_included_in_hse06_ev": 1.04, "bonds_of_the_added_N": "Al at 1.90, Al at 1.97, Al at 2.04, Hf at 2.25 Å", "unpaired_electrons_tried_in_either_method": [0], "starts": {"HSE06": 1, "r²SCAN": 12}, "largest_force_ev_per_angstrom": 0.015, "relaxed_positions_of_atoms_that_moved_over_0.15_angstrom": {"Al6": [3.43, 5.08, 8.03], "Al7": [0.17, 10.44, 1.77], "Al10": [1.93, 5.13, 10.64], "Al13": [8.71, 1.51, 0.68], "Al14": [5.33, 4.87, 2.49], "Al16": [5.92, 1.49, 2.0], "Al17": [0.26, 8.78, 10.21], "Al18": [4.19, 3.22, -0.2], "Al27": [2.98, 8.34, 6.95], "Al28": [2.9, 1.57, 8.41], "Hf34": [1.53, 2.75, 2.24], "Hf35": [6.48, 6.91, 4.47], "Hf37": [5.48, 2.8, 7.41], "O47": [5.01, 4.78, 0.7], "O48": [6.91, 5.62, 2.87], "O49": [3.36, 5.77, 9.75], "O50": [10.57, 11.42, 10.82], "O51": [6.39, 10.85, 1.62], "O56": [1.32, 2.21, 9.43], "O59": [5.13, 4.98, 7.46], "O60": [9.92, 1.07, 1.88], "O61": [4.66, 5.89, 3.81], "O62": [2.41, 4.23, 3.12], "O65": [2.79, 6.67, 7.29], "O66": [5.26, 3.18, 2.79], "O68": [7.72, 8.23, 3.97], "O79": [2.12, 8.58, 10.01], "O90": [4.59, 0.91, 8.22], "O91": [7.61, 1.99, 1.97], "O92": [5.05, 1.76, 0.44], "O93": [10.61, 4.28, 2.11], "O95": [1.75, 0.6, 1.23], "O99": [0.57, 1.91, 3.99], "O100": [2.5, 11.32, 9.45], "O102": [2.02, 4.43, 7.1], "O105": [2.56, 3.43, 0.53], "O107": [4.53, 2.67, 5.68], "O108": [2.13, 6.42, 4.81], "O109": [3.0, 1.68, 3.17], "O110": [6.76, 10.29, 9.1], "N113": [3.82, 3.25, 8.85]}}]}